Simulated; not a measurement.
{"formula": "Zn", "space_group": "P6_3/mmc", "property": "sound speeds, the Debye temperature, and rough estimates of the thermal conductivity", "method": {"name": "Christoffel's equation for sound, starting from the crystal as relaxed in revPBE+D3", "program": "dft", "run_in": "revPBE+D3", "by_quantity": ["Debye temperature, longitudinal speed of sound, transverse speed of sound: revPBE+D3, from the elastic constants"], "in_general": "The elastic constants, from strained cells in the ground state's own method, give the speeds and the Debye temperature. Cahill's model gives the conductivity of a glass, and Slack's formula a rough one for the crystal, with no scattering calculated and the anharmonicity guessed from Poisson's ratio. In our test on 51 measured crystals, with r²SCAN's elastic constants, Slack's was typically off by a factor of 2.6, either way. The ground state's own program gives the stresses. Our own scripts fit the elastic constants to them, and apply the published formulas."}, "structure": {"cell": {"a": 2.612, "c": 4.673}, "sites": [["Zn", "2c", "1/3", "2/3", 0.25]], "relaxed_in": "revPBE+D3", "starting_structure": "a measured one from the Crystallography Open Database"}, "values": {"longitudinal_sound_speed_of_a_polycrystal_in_km/s": 4.49, "shear_sound_speed_of_a_polycrystal_in_km/s": 2.55, "Debye_mean_of_the_sound_speeds_in_km/s": 2.78, "highest_sound_speed_in_any_direction_in_km/s": 5.1, "lowest_sound_speed_in_any_direction_in_km/s": 2.01, "acoustic_impedance_of_a_polycrystal_in_MRayl": 35.3, "Debye_temperature_from_the_elastic_constants_in_K": 345, "least_lattice_thermal_conductivity_at_300_K_by_Cahill's_model_in_W/(m_K)": 0.85, "lattice_thermal_conductivity_at_300_K_by_Slack's_formula_in_W/(m_K)": null}, "notes_on_the_results": {"notes": ["Sound, from the elastic constants by the DFT code's revPBE+D3: in a polycrystal 4.49 km/s lengthwise and 2.55 in shear, from a bulk modulus of 90.4 GPa, a shear modulus of 51.1 GPa and a density of 7.86 g/cm³. Its acoustic impedance is 35.3 MRayl.", "The three waves' speeds in km/s are 5.10, 3.10 and 2.54 along a; 3.37, 2.54 and 2.54 along c. Over all directions they range from 2.01 to 5.10.", "Debye temperature: 345 K, from a mean speed of 2.78 km/s, which is over the single crystal's directions and weights the slowest waves most.", "Cahill's model gives 0.85 W/(m K) at 300 K for the conductivity that its lattice would have as a glass, which is roughly the least that it could have.", "In revPBE+D3 it is a metal, whose electrons carry and scatter heat, so Slack's estimate is left out."]}, "run_times": {"this_calculation": ["revPBE+D3 relaxation in a fixed cell for the elastic constants, 2 runs (2 atoms, 17,298 k-points, 1 step): 7 to 8 s each on 4 vCPUs (Intel Xeon).", "revPBE+D3 relaxation in a fixed cell for the elastic constants, 2 runs (2 atoms, 17,298 k-points): 10 s (2 steps) and 21 s (3 steps) on 16 vCPUs (AMD EPYC).", "Together these used 9.3 vCPU-minutes."]}}